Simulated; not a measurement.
{"material": "amorphous Si₇₀B₁₅Y₁₅ oxide", "nominal_atomic_percent": {"B": 5.26, "O": 64.91, "Si": 24.56, "Y": 5.26}, "how_its_cells_were_made": "The learned potential PET-MAD-S 1.6 cooled 6 melts of about 98 atoms (starting temperature 4100 to 4500 K) at 110 to 120 K/ps, with its pressure corrected to DFT's, to 45% of their starting temperature, and then to 300 K in a few ps. VASP, in r²SCAN+rVV10 without spin, then relaxed each glass's atoms and volume at 0 K. Springs kept the hot anions from pairing. So fast a quench leaves more disorder than a real glass has, and the composition may really crystallise or unmix.", "cell": "Number 1 of 6. One cell's values scatter about the glass's.", "atoms_in_the_cell": {"B": 5, "O": 63, "Si": 24, "Y": 5}, "structure": {"method": "A learned potential's quench, last relaxed in r²SCAN+rVV10 by our DFT code.", "cubic_cell_side_angstrom": 11.099, "positions_angstrom": {"B": [[5.59, 8.14, 8.55], [3.41, 2.01, 9.66], [6.83, 4.75, 3.35], [0.94, 0.8, 7.58], [4.17, 9.9, 8.53]], "O": [[2.04, 3.81, 6.33], [4.53, 2.4, 10.33], [3.02, 3.79, 1.23], [0.71, 2.13, 7.94], [4.03, 8.44, 0.53], [10.89, 6.25, 10.57], [10.98, 9.07, 5.23], [8.89, 3.93, 6.54], [5.41, 9.43, 8.95], [1.43, 7.25, 6.62], [7.98, 8.78, 6.96], [4.69, 5.21, 8.35], [5.61, 5.05, 3.9], [5.92, 0.41, 3.07], [3.36, 2.37, 8.25], [8.64, 4.98, 0.13], [3.09, 9.57, 9.3], [8.15, 0.11, 1.67], [2.78, 6.95, 9.86], [9.03, 6.36, 7.61], [6.98, 2.88, 0.21], [10.41, 10.05, 0.79], [5.99, 8.95, 5.31], [7.28, 4.69, 8.54], [1.21, 2.08, 1.77], [1.86, 4.44, 8.85], [6.95, 0.09, 6.32], [6.35, 7.2, 9.11], [2.39, 1.35, 10.21], [7.87, 4.4, 4.14], [4.04, 10.69, 7.4], [2.58, 3.06, 3.83], [1.48, 8.95, 0.02], [9.84, 4.31, 8.98], [3.6, 1.29, 2.37], [6.79, 6.61, 6.22], [10.28, 0.58, 3.07], [6.01, 5.25, 10.72], [6.49, 2.96, 5.92], [10.22, 1.37, 0.52], [6.57, 1.46, 9.05], [4.31, 6.83, 5.2], [4.75, 7.82, 7.44], [6.94, 4.83, 2.01], [2.51, 9.37, 5.58], [11.08, 3.84, 0.17], [9.92, 8.27, 2.86], [8.47, 9.74, 4.59], [0.48, 10.9, 8.32], [3.14, 5.64, 3.23], [5.04, 7.36, 2.7], [3.94, 0.39, 4.93], [9.11, 7.25, 5.12], [0.86, 4.99, 4.24], [1.11, 6.22, 1.78], [0.21, 2.48, 4.79], [10.02, 3.09, 2.55], [6.26, 9.37, 1.6], [1.54, 7.57, 3.97], [3.95, 9.81, 2.81], [1.8, 0.66, 6.48], [5.92, 0.53, 0.38], [8.74, 2.06, 4.7]], "Si": [[6.05, 1.82, 10.5], [4.33, 0.22, 3.33], [8.28, 7.24, 6.5], [9.64, 8.61, 4.38], [2.87, 8.44, 10.5], [5.51, 7.57, 5.99], [6.03, 5.55, 9.11], [10.07, 2.03, 3.83], [1.29, 8.29, 5.42], [7.37, 9.79, 5.79], [6.58, 10.95, 1.68], [10.9, 2.66, 1.26], [10.04, 4.9, 10.46], [8.75, 4.79, 7.89], [9.73, 0.15, 1.59], [3.0, 10.79, 6.07], [2.68, 2.62, 2.26], [7.13, 4.46, 0.48], [1.41, 3.57, 4.81], [7.92, 3.32, 5.36], [4.8, 8.74, 1.91], [4.54, 6.21, 3.7], [1.61, 6.11, 3.32], [1.94, 3.17, 7.86]], "Y": [[10.87, 7.88, 1.05], [5.67, 1.51, 7.15], [1.99, 5.14, 11.05], [0.84, 11.01, 10.39], [2.87, 6.16, 7.73]]}}, "density": {"method": "The volume that VASP's r²SCAN+rVV10 gave after the learned potential's quench.", "known_error": "It was 4% from the measured density (root mean square) in 45 oxide glasses and dense films.", "g_per_cm3": 2.65}, "thermal_conductivity": {"method": "Calculated by the harmonic theory of Allen and Feldman, in r²SCAN+rVV10 without spin, by our plane-wave PAW DFT code. That relaxed the cell's atoms again at its volume, to 0.003 eV/Å, and found its force constants by perturbation theory, at 500 eV and Γ. They were interpolated to 4×4×4 wavevectors, with the long-ranged forces of the Born charges. A mode's diffusivity sums its couplings to the others by the heat flux, and we gave that sum's delta function a Gaussian's standard deviation of 1.5 meV, which is four spacings of the lower half of the modes. The modes have Bose–Einstein statistics, and the structure is frozen at every temperature. Anharmonicity, the long free paths of sound waves, any electrons' heat and a film's interfaces are left out.", "known_error": "It usually reads low, and it failed its check on films. For about 55 bulk oxide glasses at room temperature, it gave a median 0.8 of the measured value, and 0.65 to 1.1 for eight in ten. About a quarter of those were measured as diffusivities, which we multiplied by our own heat capacities. For 19 oxide and nitride films the median was 0.8 too, but that range was 0.5 to 1.6, and it predicted the changes between one laboratory's films no better than assuming none. In–Zn and In–Ga–Zn oxides read 0.45 to 0.75, and no oxide of Hf or Zr could be checked. Other temperatures are nearly unchecked, and the cold values can be much lower still, as Si₃N₄'s was at 100 K.", "at_300_k_w_per_m_k": 0.724, "along_x_y_and_z_at_300_k_w_per_m_k": [0.709, 0.655, 0.809], "by_temperature_w_per_m_k": {"100 K": 0.388, "150 K": 0.515, "200 K": 0.605, "250 K": 0.672, "300 K": 0.724, "400 K": 0.798, "500 K": 0.846, "600 K": 0.878}}, "dielectric_response": {"method": "Perturbation theory in r²SCAN+rVV10 by our DFT code, on a shifted 2×2×2 mesh, with the ions' part from the harmonic modes at Γ. One soft mode can dominate that part in a cell.", "known_error": "These weren't themselves checked against measurements. In 356 oxide cells both constants were a median 2% above those of a method in VASP, whose static constant erred by about 25% against measured oxides. That one was 1.6 to 1.8 times too high for five of nine films with much La or Zr, and only 0.4 to 0.6 of the four highest measured constants, those of Nb₂O₅, SrTa₂O₆, LaLuO₃ and a bismuth borate.", "electronic_dielectric_constant": 2.39, "static_dielectric_constant": 5.36, "mean_born_charges_e": {"B": 2.16, "O": -1.68, "Si": 3.23, "Y": 3.51}}, "run_times": ["r²SCAN+rVV10 relaxation, perturbation theory with a field and Allen–Feldman sums in our DFT code (97 atoms): 388 s on 16 vCPUs (AMD EPYC)."]}